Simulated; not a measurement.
{"formula": "SrAu2SiSe4", "space_group": "I222", "property": "refractive index and optical absorption", "method": {"name": "r²SCAN+rVV10 by independent particles, moved to HSE06's gap, without excitons, local fields, phonons or spin–orbit coupling", "program": "dft", "known_error": "In our tests on 54 crystals with direct gaps over 1.2 eV, it missed the refractive index measured below the gap by 3% on average, while Abbe numbers were about a quarter too high, and absorption near the edge was often only half the measured."}, "notes": ["If p, d or f levels of Au form a band edge, spin–orbit coupling mixes them, which can brighten a weak or forbidden transition, though not one that parity forbids, and can shrink the spread between polarisations.", "The onsets share the error of HSE06's gap. In our tests on 150 semiconductors to which it gave 1 to 4 eV, HSE06 missed the measured gap by 0.3 eV on average, and was up to about 1 eV too narrow in ionic ones.", "Coordinates of k are in the reciprocal axes of the conventional cell."], "caution": "Some of these results are doubtful; see the notes after them.", "structure": {"cell": {"a": 6.576, "b": 7.699, "c": 8.185}, "sites": [["Sr", "2a", 0, 0, 0], ["Au", "4h", 0.5, 0.3099, 0], ["Si", "2d", 0, 0.5, 0], ["Se", "8k", 0.1938, 0.3285, 0.1693]], "relaxed_in": "r²SCAN+rVV10", "starting_structure": "a calculated one, made by putting other elements into a structure from the Materials Project or the Crystallography Open Database and relaxing it with the learned potential PET-OMat"}, "values": {"refractive_index_at_long_wavelengths": 2.67, "electronic_permittivity": 7.13, "refractive_index_at_589_nm": 2.92, "refractive_index_at_589_nm_by_polarisation": {"along a": 3.04, "along b": 2.74, "along c": 2.99}, "birefringence_at_long_wavelengths": 0.246, "birefringence_at_589_nm": 0.301, "abbe_number": null, "onset_of_direct_absorption_at_1_per_μm_eV": 2.57, "onset_above_band_gap_eV": 1.22, "onset_of_direct_absorption_at_10_per_μm_eV": 3.0, "direct_absorption_at_589_nm_per_μm": 0.35, "efficiency_of_an_ideal_solar_cell_0.5_μm_thick_by_direct_absorption_percent": 9.0}, "ground_state": {"method": "r²SCAN+rVV10", "program": "dft", "energy_above_hull_meV_per_atom": 49, "magnetic_order": "none"}, "notes_on_the_results": {"notes": ["Every transition is moved up by 0.40 eV, which makes the least direct gap 1.73 eV, as in HSE06. The band gap in HSE06 is 1.34 eV, and without phonons nothing is absorbed between the two.", "The transition across r²SCAN+rVV10's least direct gap, at the zone-boundary point k = (0, 0, 1), is weak: its Kane energy 2|p|²/m is 0.20 eV, as a mean over polarisations (0.00 along a, 0.61 along b and 0.00 along c). The first transition at that point whose mean Kane energy is 1 eV or more lies 1.01 eV higher.", "Direct absorption that is under 1 per μm, but can still matter in a thick piece, begins at the least direct gap of 1.73 eV.", "Some polarisation reaches 1 per μm at 2.24 eV, and at 2.73 eV all of them do, a spread of 0.49 eV. By axis, it is first reached at 2.55 eV along a, 2.24 eV along b and 2.73 eV along c.", "Up to 9 eV, the mean ε₂, smoothed, has a peak of 11 at 4.7 eV.", "Light of 589 nm lies above the direct gap, so the index there is the real part of a complex one, which we haven't tested and which can change fast with the wavelength. The mean index rises by 0.2561 from 656 to 486 nm, for an Abbe number of 7.5, which doesn't count, since the crystal absorbs at or near those wavelengths.", "Sunlight (AM1.5G) offers 34.9 mA/cm² above the band gap of 1.34 eV, of which a film 500 nm thick on a mirror, with no reflection at its front, absorbs 9.6 by direct transitions. With only the radiative loss of a perfect absorber with that gap, a film's efficiency would be 9.0%. With so indirect a gap a real film also absorbs with a phonon's help, as silicon does, and could be far more efficient.", "The remaining notes are on the crystal's structure and ground state.", "At its size, the gap in r²SCAN+rVV10 is typically 20 to 40% too narrow, by our tests, and can be under half the real one."]}, "run_times": {"this_property": ["HSE06 single point (8 atoms, 4×4×4 k-mesh): 18 s on 16 vCPUs (AMD EPYC).", "r²SCAN+rVV10 single point with independent-particle optics, 2 runs (8 atoms, 192 k-points): 36 s (1 k-point for the optics, 18 empty bands) and 11 min (43 empty bands) on 4 vCPUs (AMD EPYC).", "Together these used 50 vCPU-minutes."]}}